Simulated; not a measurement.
{"formula": "AlPS4", "space_group": "P-42c", "property": "point defect", "of": {"defect": "S on Al's site"}, "method": {"name": "DD-RSH-CAM supercell at one k-point, with the atoms held where r²SCAN+rVV10 left them after a search in PBEsol, and corrected for its size", "program": "VASP 6.6.1, with our DFT code for the band gap and the permittivities, and pydefect 0.10.1 for the correction", "known_error": "This sort of defect wasn't checked systematically, but donors' levels deeper than 0.1 eV were 0.4 eV from measured ones on average, and anion vacancies' 0.2 eV."}, "notes": ["Charges from +3 to −1 were calculated, in a supercell of 48 atoms whose images lie 11.4 Å apart. There, at one mean-value k-point, away from Γ, VASP relaxed 14 defect structures with PBEsol, and then, with r²SCAN+rVV10, the best at each charge that the defect held. A relaxation stops, often at its first step in the second functional, once it is predicted to gain under 4 meV more in the first or 8 meV in the second, and that gain is counted. One that runs out of steps may have up to 50 meV left. The size correction (after Kumagai and Oba) uses a static permittivity of 4.8 to 5.8 by axis.", "VASP then ran DD-RSH-CAM on four of the defect's structures and on the perfect cell, with the atoms held. Those are the states that were stable in r²SCAN or might become so, and the hybrid hasn't tested any other charge. The valence-band top is the perfect cell's highest level, moved by r²SCAN's step from its k-point to the true top, and the gap of 4.7 eV is DD-RSH-CAM's by our DFT code. DD-RSH-CAM's share of exact exchange falls from 100% at short range to 24% at long range, which is the inverse of the crystal's electronic permittivity, and is half way between at 0.4 Å.", "Only the nearest neighbours are listed, so longer bonds may be left out.", "The remaining notes are on the crystal's structure and ground state.", "The gap in r²SCAN+rVV10 is typically 20 to 30% too narrow, by our tests."], "caution": "Some of these results are doubtful; see the notes after them.", "structure": {"cell": {"a": 5.678, "c": 8.967}, "sites": [["Al", "2a", 0, 0, 0.25], ["P", "2b", 0.5, 0, 0.25], ["S", "8n", 0.2042, 0.2764, 0.6235]], "relaxed_in": "r²SCAN+rVV10", "starting_structure": "a calculated one from the Materials Project"}, "values": {"host_band_gap_eV": 4.74, "stable_charges": [1, 0, -1], "transition_levels": [{"charges": "+1/0", "above_valence_band_eV": 1.3, "below_conduction_band_eV": 3.45}, {"charges": "0/-1", "above_valence_band_eV": 1.72, "below_conduction_band_eV": 3.02}]}, "ground_state": {"method": "r²SCAN+rVV10", "program": "our DFT code", "energy_above_hull_meV_per_atom": 0, "magnetic_order": "none"}, "notes_on_the_results": {"notes": ["As the Fermi level rises through the gap, the defect's charge goes from +1 to 0, then −1. (+1/0) lies 1.30 eV above the valence-band top and 3.45 eV below the conduction-band bottom. (0/−1) lies 1.72 eV above the valence-band top and 3.02 eV below the conduction-band bottom.", "Counting from the valence-band top, the study from r²SCAN+rVV10's energies, in HSE06's gap of 3.7 eV, has (+1/0) unsettled at 0.52 eV; (0/−1) at 1.51 eV. That puts (0/−1) 2.22 eV below HSE06's conduction-band bottom. That study's energy at a charge of 0 isn't plain r²SCAN's, whose self-interaction tends to spread a carrier. The trapped hole's energy is taken from its orbital, as calculated in the same structure without that carrier.", "At a charge of +1, it has 4 S at 2.11 to 2.41 Å, where Al had 4 S at 2.26 Å, and lies 0.8 Å off the site, and 2 S atoms have moved 0.7 to 0.8 Å towards the defect's site. At a charge of 0, with one unpaired electron and 75% of the atoms' spin on two S, it has 2 S at 2.07 Å, where Al had 4 S at 2.26 Å (of which 2 S are now 2.72 to 2.88 Å away), and lies 0.6 Å off the site. At a charge of −1, it has 2 S at 2.01 to 2.15 Å, where Al had 4 S at 2.26 Å (of which 2 S are now 2.92 to 3.39 Å away), and lies 1.2 Å off the site, and 2 S atoms have moved 0.8 to 0.9 Å off their sites.", "At a charge of 0, DD-RSH-CAM leaves a force of 0.8 eV/Å, net of any in the perfect cell, on an atom, so that state might gain up to some tenths of an eV by relaxing. With self-interaction taken out, the study in r²SCAN traps a hole 1.51 eV from the valence-band top, at a charge of 0. Methods can differ by half an eV or more on such a carrier, even on one structure."]}, "run_times": {"this_property": ["Our DFT code, r²SCAN DFPT permittivity and Born charges with their ground state (12 atoms, 36 k-points, further k-points of its own for the field's response): 9 s on 16 vCPUs (Intel Xeon).", "Our DFT code, RPA@r²SCAN dielectric matrix at one q-point with its ground state (12 atoms, 2 k-points, 1,206 empty bands, 150 eV screening cutoff): 31 s on 16 vCPUs (AMD EPYC).", "Our DFT code, DD-RSH-CAM single point (12 atoms, 32 k-points): 26 s on 16 vCPUs (AMD EPYC).", "Our DFT code, DD-RSH-CAM's screened stand-in single point with band energies (12 atoms, 32 k-points, bands at 2 k-points): 49 s on 16 vCPUs (AMD EPYC).", "Our DFT code, r²SCAN single point, 2 runs (12 atoms): 7 s (36 k-points) and 13 s (150 k-points) on 4 vCPUs (AMD EPYC).", "Our DFT code, r²SCAN single point with band energies, 4 runs (12 atoms): from 8 s (64 k-points, bands at 4 k-points) to 15 s (36 k-points, bands at 44 k-points) on 4 vCPUs (AMD EPYC), summing to 43 s.", "Our DFT code, HSE06 single point with band energies (12 atoms, 32 k-points, bands at 2 k-points): 41 s on 16 vCPUs (AMD EPYC).", "Our DFT code, r²SCAN DFPT Γ-point phonons, permittivity and Born charges with their ground state (12 atoms, 36 k-points, further k-points of its own for the field's response): 16 s on 16 vCPUs (AMD EPYC).", "pydefect, finite-size charge corrections, 24 runs: 2 to 4 s each on 4 vCPUs, summing to 79 s.", "Its runs, timed or not, include those on the perfect crystal, and the semilocal search for the defect's structures."]}}